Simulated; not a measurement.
{"formula": "Ba3AgGa", "space_group": "C2/m", "property": "magnetic ground state among collinear orders", "method": {"name": "r²SCAN", "program": "dft", "known_error": "On metals with no moment on V to Ni or in an f shell in our tests, it told rightly whether a magnet has a net moment or is an antiferromagnet in 4 of 7, gave moments to 7 of 18 that have no magnetic order, and made weak magnets' moments several times too large. Its competing phases and elements may have used any of our builds. Put on one zero, their energies agreed within 0.13 meV per atom in nine of ten, but about one magnetic run in fifty ended in another state."}, "notes": ["The moments are spins alone, and a site's is that within a sphere whose radius is about 0.4 of its atom's shortest bond.", "A label such as Ba1 counts that element's sites, in the structure's order.", "The polarisation is averaged over about 0.1 eV.", "r²SCAN can give a metal moments that are too large, or that the real one lacks, and can choose the wrong order."], "caution": "Some of these results are doubtful; see the notes after them.", "structure": {"cell": {"a": 23.782, "b": 4.454, "c": 8.283, "beta": 99.82}, "sites": [["Ba", "4i", 0.0136, 0, 0.2491], ["Ba", "4i", 0.1831, 0, 0.1431], ["Ba", "4i", 0.359, 0, 0.3555], ["Ag", "4i", 0.4331, 0, -0.0023], ["Ga", "4i", 0.2444, 0, 0.5725]], "relaxed_in": "r²SCAN", "starting_structure": "a calculated one from the Alexandria database"}, "values": {"magnetic_order": "ferromagnetic", "kind_of_order_is_decided_in_this_method": false, "net_moment_μB_per_formula_unit": 0.29, "magnetisation_T": 0.015, "site_moments_μB": {"Ba1": [0.06, 0.02], "Ba3": [0.04, -0.01], "Ga": [0.05, -0.05]}, "spin_polarisation_at_fermi_level_percent": 5, "list_of_orders": [{"order": "parallel spins", "energy_meV_per_magnetic_atom": -3.9}, {"order": "no moments", "energy_meV_per_magnetic_atom": 26}]}, "ground_state": {"method": "r²SCAN", "program": "dft", "energy_above_hull_meV_per_atom": 43}, "notes_on_the_results": {"notes": ["A rougher run with slight opposed spins ended close enough in energy to parallel spins that those may not be the lowest, so the kind of order isn't decided.", "By their coarse meshes of k-points, the list's energies can be several meV off.", "This is the lowest state found from seven collinear starts. The list's distances and energies, per magnetic atom, are from rougher runs with fewer k-points, on the structure relaxed from parallel spins. With the two compared states relaxed and with the full k-points, the best other state lies 29 meV per magnetic atom higher. One rougher run, whose opposed spins are slight within the atomic spheres, ended 9.1 meV per magnetic atom above parallel spins, and isn't counted among the other states. So parallel spins may lead by less or not at all. The atoms that count as magnetic here are 1/3 of the Ba and all of the Ga."]}}